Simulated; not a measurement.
{"formula": "ScMgPdZn", "space_group": "F-43m", "property": "orbital make-up of the electronic states", "method": {"name": "r²SCAN, with Löwdin's projections of the states", "program": "our DFT code", "known_error": "In our tests on 61 crystals, our DFT code and VASP agreed within 0.05 eV on a centre and 1 point on a share nine times in ten, but another choice of orbitals often changes a share by 10 to 60% of itself, and typically moves a centre by 0.1 eV, or by 0.3 for an early metal's d and 0.7 for a metal's p."}, "notes": ["Our DFT code projects the states on free atoms' orbitals, made orthogonal by Löwdin's method, and our own script averages over energy, so counts and shares are approximate.", "A shell's centre is the mean energy of the middle 80% of its filled states, over all its element's atoms, and its marks are the means around their 10% and 90% points. Its count includes its share of the bonds, so a formally empty shell has one too.", "In our tests against measurement (in arXiv:1505.05245 and arXiv:2007.11150), r²SCAN put the d states of Zn and Cd 1.6 to 3.2 eV too high.", "Energies are from the Fermi level, and states are counted down to −12 eV, or −17 for Sc 3d and Zn 3d. A shell may have gaps between its marks, so its centre is a mean and needn't be a level. Weight in a distant band can pull a mark far out, and the centre too.", "Densities of states are of both spins, and are converged to about 5%, except beside narrow peaks and in dips. Those at the Fermi level are averaged over about 0.1 eV, so beside a steep edge they take in its tail.", "The rest of the states lies in shells that aren't named, such as most elements' outer s, or in no orbital, as between the atoms. Most metals' empty p shells aren't projected on, so their neighbours' counts and shares take in part of that weight.", "The d shell of Sc is wide enough to take in part of the neighbours' states, so its weight in the filled states and at the Fermi level can be too high."], "values": {"filled_shells": {"Sc 3d": {"electrons_per_atom": 2.1, "centre_eV": -1.84, "lower_mark_eV": -4.7, "upper_mark_eV": -0.2}, "Pd 4d": {"electrons_per_atom": 9.4, "centre_eV": -3.33, "lower_mark_eV": -4.1, "upper_mark_eV": -2.5}, "Zn 3d": {"electrons_per_atom": 10.0, "centre_eV": -7.44, "lower_mark_eV": -7.5, "upper_mark_eV": -7.4}}, "states_at_the_fermi_level_per_eV_per_atom": 0.52, "mean_states_per_eV_per_atom_in_ranges_from_the_fermi_level": {"−1.5 to 0 eV": 0.47, "−0.3 to 0 eV": 0.53, "0 to 0.3 eV": 0.55, "0 to 1.5 eV": 0.43}, "shares_at_the_fermi_level_percent": {"Sc 3d": 52, "Pd 4d": 8, "Zn 3d": 1, "the rest": 39}, "states_at_the_fermi_level_per_eV_per_atom_of_its_element": {"Sc 3d": 1.08, "Pd 4d": 0.17, "Zn 3d": 0.011}}, "structure": {"cell": {"a": 6.503}, "sites": [["Sc", "4a", 0, 0, 0], ["Mg", "4b", 0.5, 0.5, 0.5], ["Pd", "4c", 0.25, 0.25, 0.25], ["Zn", "4d", 0.75, 0.75, 0.75]], "relaxed_in": "r²SCAN", "starting_structure": "a calculated one from the Open Quantum Materials Database"}, "ground_state": {"method": "r²SCAN", "program": "our DFT code", "energy_above_hull_meV_per_atom": 18, "magnetic_order": "none"}, "notes_on_the_results": {"notes": ["Within 1.5 eV of the Fermi level the density of states, per eV and atom and averaged over about 0.1 eV, is highest (0.61) at −0.50 eV. Within 1.5 eV of the Fermi level it is lowest (0.23) at +0.85 eV."]}, "run_times": {"this_property": ["Our DFT code, r²SCAN single point with density of states (4 atoms, 10×10×10 k-mesh, 18×18×18 k-mesh for the density of states): 22 s on 4 vCPUs (AMD EPYC)."]}}